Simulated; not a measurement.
{"formula": "FeAlO3", "space_group": "R-3", "property": "electronic permittivity and Born charges", "method": {"name": "HSE06 perturbation theory, with the ions held, on the structure from r²SCAN+U (U = 2.5 eV on Fe), in its magnetic order", "program": "dft", "known_error": "In our tests of HSE06 on 15 magnetic insulators, beside four in which it gave no value or didn't finish, the electronic permittivity was typically 6% from the measured one, and no crystal's mean error was much over 10%, except in two compounds of Eu, whose values were 20 and 51% too high."}, "notes": ["The indices and the reflectance, at normal incidence, hold well below the gap and above the vibrations, and the polarisability is by Clausius and Mossotti's relation. A single permittivity is a mean over directions, and the single index and the reflectance follow from the mean electronic permittivity. The principal indices are listed lowest first, and the birefringence is their spread.", "Tensors have x along a and y in the plane of a and b, and a Born tensor is that of the atom at its site's listed position, with a row for each direction of the field.", "The structure's stability wasn't tested in HSE06.", "The remaining notes are on the crystal's structure and ground state.", "In our tests on oxides, the gap in r²SCAN with a U missed measured ones by 0.5 eV on average, and was about as often too wide as too narrow.", "r²SCAN+U can choose the wrong magnetic order, or give one to a crystal that really has none."], "values": {"electronic_permittivity": 4.33, "refractive_index": 2.08, "principal_refractive_indices": [2.041, 2.099, 2.099], "birefringence": 0.058, "reflectance_below_the_gap": 0.123, "electronic_polarisability_Å3_per_formula_unit": 5.89, "electronic_permittivity_tensor": [[4.41, 0, 0], [0, 4.41, 0], [0, 0, 4.16]], "born_charges_e": [{"site": "Fe", "mean": 3.45, "tensor": [[3.74, 0.02, 0], [-0.02, 3.74, 0], [0, 0, 2.87]]}, {"site": "Al", "mean": 3.34, "tensor": [[3.19, -0.13, 0], [0.13, 3.19, 0], [0, 0, 3.63]]}, {"site": "O", "mean": -2.26, "tensor": [[-2.48, 0.24, -0.44], [0.17, -2.14, -0.27], [-0.48, -0.3, -2.17]]}]}, "structure": {"cell": {"a": 4.913, "c": 13.465}, "sites": [["Fe", "6c", 0, 0, 0.1404], ["Al", "6c", 0, 0, 0.3476], ["O", "18f", 0.0149, 0.3127, 0.2543]], "relaxed_in": "r²SCAN+U (U = 2.5 eV on Fe)", "starting_structure": "a calculated one from the Materials Project"}, "ground_state": {"method": "r²SCAN+U", "program": "dft", "energy_above_hull_meV_per_atom": 38, "magnetic_order": "antiferromagnetic"}, "notes_on_the_results": {"notes": ["The remaining notes are on the crystal's structure and ground state.", "Another structure of this formula, one from the Materials Project in space group Pna2_1, lies 17 meV per atom below the crystal."]}, "run_times": {"this_property": ["HSE06 single point (20 atoms, 32 k-points, spin-polarised): 14 s on 16 vCPUs (AMD EPYC).", "HSE06 DFPT permittivity and Born charges with their ground state (20 atoms, 32 k-points, further k-points of its own for the field's response, spin-polarised): 4.8 min on 32 vCPUs (Intel Xeon).", "Together these used 2.6 vCPU-hours."]}}